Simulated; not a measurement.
{"formula": "C9H7NaO7", "space_group": "P-1", "property": "Bader charges", "method": {"name": "r²SCAN+rVV10, with Bader's analysis of the density", "program": "our DFT code", "known_error": "In our tests on over 100 crystals, our DFT code's and VASP's mean charges of an element differed by 0.01 e in the median, and by about 0.3 e at most, in perchlorates, where our DFT code's match a calculation with all the electrons."}, "notes": ["Sites are numbered by element in the order of the structure's list, and are given only where an element's atoms differ by 0.05 e or more.", "A Bader charge is not an oxidation state: in a salt it's usually smaller, and in an alloy it also counts how the atoms share the space.", "Our own script averages the atoms' charges, and gives any maximum of the density on a bond between two like atoms of a non-metal or metalloid to those atoms.", "The remaining notes are on the crystal's structure and ground state.", "The gap in r²SCAN+rVV10 is typically 20 to 30% too narrow, by our tests."], "caution": "The crystal's structure or ground state is in some doubt; see the notes after the results.", "values": {"mean_charges_e": {"Na": 0.9, "H": 0.41, "C": 0.56, "O": -1.26}, "charges_of_unlike_sites_e": {"H1": 0.09, "H2": 0.66, "H3": 0.63, "H4": 0.65, "H5": 0.67, "H6": 0.1, "H7": 0.08, "C1": 1.7, "C2": -0.01, "C3": -0.03, "C4": -0.02, "C5": 1.68, "C6": 0.0, "C7": 1.77, "C8": -0.01, "C9": -0.01}, "mean_basin_volumes_Å3": {"Na": 8.4, "H": 3.4, "C": 8.3, "O": 17.1}}, "structure": {"cell": {"a": 6.873, "b": 6.876, "c": 10.524, "alpha": 87.86, "beta": 83.17, "gamma": 68.17}, "sites": [["Na", "2i", 0.2163, 0.3234, 0.4123], ["H", "2i", -0.0317, 0.8238, 0.0876], ["H", "2i", 0.0684, 0.3396, 0.1588], ["H", "2i", 0.1146, 0.7573, 0.6942], ["H", "2i", 0.2013, 0.513, 0.6757], ["H", "2i", 0.2403, 0.9853, 0.5739], ["H", "2i", 0.2375, 0.7695, 0.8999], ["H", "2i", 0.3004, 0.2667, 0.8519], ["C", "2i", 0.0244, 0.8289, 0.3367], ["C", "2i", 0.1273, 0.8071, 0.1012], ["C", "2i", 0.1827, 0.8123, 0.2236], ["C", "2i", 0.2773, 0.776, 0.9958], ["C", "2i", 0.3599, 0.2854, 0.1031], ["C", "2i", 0.3899, 0.7861, 0.2409], ["C", "2i", 0.4441, 0.8089, 0.3722], ["C", "2i", 0.4605, 0.2466, 0.865], ["C", "2i", 0.4835, 0.7499, 0.0122], ["O", "2i", 0.0533, 0.693, 0.4185], ["O", "2i", 0.0769, 0.6348, 0.7111], ["O", "2i", 0.1497, 0.0034, 0.6629], ["O", "2i", 0.1688, 0.3104, 0.0771], ["O", "2i", 0.309, 0.9618, 0.4368], ["O", "2i", 0.3872, 0.3154, 0.5921], ["O", "2i", 0.4057, 0.292, 0.2113]], "relaxed_in": "r²SCAN+rVV10", "starting_structure": "a measured one from the Crystallography Open Database"}, "ground_state": {"method": "r²SCAN+rVV10", "program": "our DFT code", "energy_above_hull_meV_per_atom": 132, "magnetic_order": "none"}, "notes_on_the_results": {"notes": ["The remaining notes are on the crystal's structure and ground state.", "Its volume ends 5% smaller than in the measured structure from which it began."]}, "run_times": {"this_property": ["Our DFT code, r²SCAN+rVV10 single point with Bader charges (48 atoms, 90 k-points): 29 s on 16 vCPUs (AMD EPYC)."]}}